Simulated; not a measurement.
{"formula": "SrMg2GaSi", "space_group": "I4mm", "property": "Bader charges", "method": {"name": "r²SCAN, with Bader's analysis of the density", "program": "our DFT code", "known_error": "In our tests on over 100 crystals, our DFT code's and VASP's mean charges of an element differed by 0.01 e in the median, and by about 0.3 e at most, in perchlorates, where our DFT code's match a calculation with all the electrons."}, "notes": ["A Bader charge is not an oxidation state: in a salt it's usually smaller, and in an alloy it also counts how the atoms share the space.", "Our own script averages the atoms' charges, and gives any maximum of the density on a bond between two like atoms of a non-metal or metalloid to those atoms.", "Electrons between the atoms, as in an electride, count as an atom's unless the density has a maximum there."], "values": {"mean_charges_e": {"Sr": 1.36, "Mg": 1.43, "Ga": -2.0, "Si": -2.23}, "mean_basin_volumes_Å3": {"Sr": 20.4, "Mg": 8.0, "Ga": 39.2, "Si": 40.2}}, "structure": {"cell": {"a": 4.479, "c": 11.551}, "sites": [["Sr", "2a", 0, 0, 0], ["Mg", "4b", 0, 0.5, 0.2454], ["Ga", "2a", 0, 0, 0.3903], ["Si", "2a", 0, 0, 0.6042]], "relaxed_in": "r²SCAN", "starting_structure": "a calculated one from the Open Quantum Materials Database"}, "ground_state": {"method": "r²SCAN", "program": "our DFT code", "energy_above_hull_meV_per_atom": 0, "magnetic_order": "none"}, "run_times": {"this_property": ["Our DFT code, r²SCAN single point with Bader charges (5 atoms, 864 k-points): 19 s on 4 vCPUs (AMD EPYC)."]}}